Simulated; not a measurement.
{"material": "amorphous SiO₂/largely crystalline HfO₂ with an oxide layer of 75% W and 25% Ge", "family": "dipole layers between amorphous silica and largely crystalline hafnia", "design": {"dopant": "W", "codopant": "Ge", "share": 25}, "added_cations_1e14_per_cm2": {"Ge": 1.81, "W": 5.44}, "method": "Learned potentials made this structure. NEP89 quenched the two films, and PET-MAD relaxed them, and then, with every mass set to 25 u, melted the middle of the stack at 5000 K, held it at 3200 K for 4.5 ps, cooled it to 1400 K in 9 ps and then to 100 K, and relaxed it. r²SCAN at 500 eV (PAW, Γ point, dipole correction) then relaxed it for up to 12 steps, towards 0.12 eV/Å. Atoms tagged 0 stayed where the potentials put them, and those tagged 2 moved as one body. The undoped stacks' and crystalline oxides' values were calculated beforehand in the DFT code, with the same PAW files. A threshold shift is the vacuum step of a blank, which is the same stack with a layer of HfO₂, less this stack's.", "check_against_measurements": "This method missed its check: for six elements, differences between mean shifts were 0.32 V off, where 0.25 was allowed and predicting no change gives 0.44. That supports a large change's direction, and not its size. The other quantities are unchecked. No measured shift was compared for Ge. No measured shift was compared for W.", "limits": "There is no silicon channel, gate metal or fixed charge, and the layer was put at the interface by hand. The potentials have no explicit long-range electrostatics. PET-MAD's energies favour large dipoles more than r²SCAN's do, so it probably exaggerates differences between layers. The slab's free faces can set its gap. The melt's height is fixed by an assumed volume for each oxide, which the added thickness mostly repeats.", "note": "This is one small glass. Its step scatters from glass to glass by 0.6 to 1.2 V, depending on the layer, so only the mean of many is a prediction. A state's shares are as the DFT code divides it among the atoms, and another division would give other shares.", "zero_of_the_shifts": "The blank only adds HfO₂ to HfO₂, which should shift nothing, yet its vacuum step lies 0.26 ± 0.05 V from that of the stack with no layer, for an unknown cause. So the zero of these shifts is unsure by about that much, and those from the blank were mostly more negative than the measured ones.", "threshold_shift_of_all_cells_V": {"mean": -0.291, "standard_error": 0.09, "cells": 120, "mean_from_the_stack_with_no_layer": -0.028}, "r2SCAN": {"vacuum_step_hafnia_less_silica_eV": -2.075, "slab_gap_eV": 2.682, "highest_filled_state_shares": {"Si": 0.0, "O": 0.96, "Hf": 0.03, "W": 0.0, "Ge": 0.0}, "lowest_empty_state_shares": {"Si": 0.0, "O": 0.38, "Hf": 0.03, "W": 0.58, "Ge": 0.0}, "threshold_shift_V": 0.291, "largest_force_left_eV_per_angstrom": 0.108, "dopants": {"Ge": {"effective_coordination_number": 4.36, "oxygen_bond_angstrom": 1.787, "share_of_its_oxygens_on_Si": 0.25, "share_of_its_oxygens_on_Hf": 0.38}, "W": {"effective_coordination_number": 4.41, "oxygen_bond_angstrom": 1.828, "share_of_its_oxygens_on_Si": 0.04, "share_of_its_oxygens_on_Hf": 0.56}}, "Si_O_Si_bridges": 46, "oxygens_on_one_Si": 4, "O_O_bonds": 0}, "structure_from_the_learned_potentials": {"cell_angstrom": [10.5, 10.5, 31.0], "elements": "Si Si Si O O Si O Si O O O O O Si O Si O Si O O O Si O O Si O O O O O Si Si Si O Si Si O Si O O O O Si O Si O O O O O Si Si O O O Si Si O O O Si O O Si O O O O O O O O O O Hf O Hf Hf Hf O O Hf O O O O O O Hf Hf O Hf Hf O O Hf Hf O O Hf Hf Hf O O O Hf O Hf O Hf Hf O O O O O Hf O O Hf O O O O O O O O O O Hf O O O O O Hf O O Hf O O O Hf O W Ge O W O O O O O O O O O W O W O W O O O O O Ge O O O W O", "tags": "011111111000010101011101111100100011001111100111110000000001000010010111211122221121122112212122121221212111221211121122111121211211222121222221111111111111111111111111111111", "positions_angstrom": [[6.223, 4.49, 6.849], [6.117, 4.185, 9.979], [8.508, 2.697, 11.018], [4.133, 4.101, 13.214], [8.852, 8.227, 13.337], [1.029, 5.941, 11.071], [0.831, 5.14, 9.669], [9.185, 7.651, 11.864], [10.102, 6.292, 11.812], [4.187, 0.811, 6.198], [7.568, 8.087, 6.3], [6.368, 3.982, 8.377], [7.666, 4.291, 6.101], [5.667, 9.152, 12.105], [9.73, 7.758, 7.781], [4.658, 2.817, 12.367], [4.166, 2.169, 8.393], [7.459, 1.88, 13.689], [9.373, 4.705, 8.036], [8.559, 2.463, 12.619], [3.337, 1.815, 12.541], [3.367, 0.326, 11.895], [4.89, 8.663, 6.654], [7.777, 9.005, 15.645], [7.759, 9.201, 14.085], [7.501, 3.917, 10.74], [7.852, 7.328, 10.965], [6.727, 9.986, 11.15], [3.679, 10.112, 8.492], [10.27, 10.38, 7.509], [7.377, 0.015, 9.743], [9.988, 9.17, 8.523], [6.169, 7.696, 7.109], [6.127, 0.39, 8.674], [6.389, 7.217, 10.224], [2.636, 4.651, 13.416], [9.416, 6.224, 5.752], [9.2, 7.764, 6.246], [9.907, 3.184, 10.394], [1.971, 5.039, 12.014], [4.316, 9.821, 12.709], [10.165, 8.829, 11.294], [1.192, 8.854, 10.735], [8.571, 9.499, 9.2], [10.389, 3.931, 9.048], [5.254, 7.945, 11.124], [8.078, 1.408, 10.149], [5.007, 3.319, 10.832], [1.821, 7.37, 10.931], [8.434, 0.723, 17.106], [9.216, 4.729, 6.405], [3.746, 9.859, 6.872], [6.428, 7.874, 8.733], [5.076, 3.48, 6.244], [2.205, 9.547, 6.331], [0.645, 10.102, 6.176], [0.906, 2.618, 6.506], [0.977, 9.071, 9.143], [0.717, 1.18, 5.704], [5.79, 5.739, 10.138], [3.995, 2.358, 6.772], [5.842, 6.102, 6.811], [2.51, 2.918, 6.38], [4.596, 0.791, 9.155], [4.357, 0.718, 10.683], [0.59, 2.769, 8.126], [10.373, 3.712, 5.829], [2.016, 10.084, 11.417], [10.183, 8.895, 5.48], [6.379, 8.652, 13.442], [5.975, 2.141, 13.028], [2.849, 6.031, 14.32], [9.775, 4.586, 23.697], [4.296, 8.993, 18.53], [8.058, 3.861, 19.727], [1.962, 8.733, 14.416], [1.026, 0.451, 23.99], [6.275, 8.36, 25.087], [2.771, 3.113, 25.09], [6.275, 9.833, 23.698], [4.013, 3.184, 21.565], [10.06, 2.692, 21.558], [6.274, 1.861, 23.505], [0.779, 0.74, 21.791], [2.901, 9.853, 20.938], [4.523, 1.816, 25.462], [1.025, 1.821, 25.462], [5.64, 0.585, 17.18], [5.955, 2.664, 21.592], [9.774, 3.115, 25.09], [2.776, 9.836, 23.704], [9.863, 6.697, 20.988], [6.272, 3.112, 25.089], [6.199, 4.321, 20.484], [1.025, 7.069, 25.463], [9.778, 8.364, 25.091], [6.406, 10.069, 20.905], [2.775, 1.864, 23.504], [10.304, 10.009, 18.65], [4.524, 0.45, 23.989], [4.522, 5.698, 23.983], [9.751, 10.07, 20.616], [6.278, 7.11, 23.5], [4.391, 5.84, 21.884], [8.02, 1.817, 25.461], [8.608, 9.058, 17.413], [0.574, 8.492, 21.339], [2.806, 1.374, 21.288], [8.025, 7.067, 25.456], [1.024, 5.703, 23.987], [6.231, 6.375, 21.129], [1.021, 4.264, 25.516], [10.32, 9.425, 16.242], [7.973, 3.036, 21.696], [4.845, 0.708, 21.848], [4.523, 4.258, 25.511], [10.29, 5.743, 17.436], [9.754, 4.506, 20.56], [9.781, 1.866, 23.506], [2.775, 8.362, 25.089], [3.256, 1.779, 19.36], [4.923, 6.677, 16.913], [9.54, 4.258, 15.396], [8.054, 0.095, 21.864], [8.023, 4.259, 25.512], [0.165, 6.548, 19.115], [9.777, 9.836, 23.703], [8.78, 8.312, 20.436], [0.312, 6.696, 15.52], [6.274, 4.583, 23.697], [2.458, 8.114, 21.556], [0.887, 1.999, 18.167], [4.526, 7.065, 25.456], [2.773, 7.113, 23.503], [9.785, 7.115, 23.504], [9.389, 1.7, 20.046], [8.023, 5.698, 23.985], [1.542, 3.148, 21.234], [2.771, 4.586, 23.701], [8.024, 0.448, 23.99], [4.527, 9.506, 25.514], [8.023, 9.508, 25.515], [1.027, 9.512, 25.52], [2.791, 4.753, 21.047], [8.67, 6.962, 17.205], [6.73, 6.492, 17.713], [8.048, 3.765, 16.348], [7.818, 0.307, 13.78], [1.95, 7.283, 15.299], [1.614, 3.668, 14.164], [5.712, 8.29, 21.037], [1.276, 4.285, 16.904], [2.219, 10.426, 16.999], [5.321, 6.411, 19.171], [7.612, 5.896, 19.26], [0.366, 1.662, 15.658], [1.265, 5.941, 21.838], [6.718, 8.247, 17.816], [0.587, 0.364, 17.046], [6.977, 5.194, 16.373], [2.5, 2.907, 18.153], [3.446, 2.689, 16.756], [6.957, 1.129, 18.085], [7.548, 10.104, 19.154], [6.295, 1.566, 19.912], [7.463, 2.606, 15.142], [2.911, 7.004, 19.916], [9.119, 4.176, 17.857], [0.576, 3.392, 15.514], [2.851, 4.498, 19.048], [7.091, 2.999, 17.863], [2.426, 7.424, 17.082], [3.866, 7.376, 18.341], [8.053, 6.02, 21.895]]}, "structure_after_r2SCAN": {"cell_angstrom": [10.5, 10.5, 31.0], "elements": "Si Si Si O O Si O Si O O O O O Si O Si O Si O O O Si O O Si O O O O O Si Si Si O Si Si O Si O O O O Si O Si O O O O O Si Si O O O Si Si O O O Si O O Si O O O O O O O O O O Hf O Hf Hf Hf O O Hf O O O O O O Hf Hf O Hf Hf O O Hf Hf O O Hf Hf Hf O O O Hf O Hf O Hf Hf O O O O O Hf O O Hf O O O O O O O O O O Hf O O O O O Hf O O Hf O O O Hf O W Ge O W O O O O O O O O O W O W O W O O O O O Ge O O O W O", "tags": "011111111000010101011101111100100011001111100111110000000001000010010111211122221121122112212122121221212111221211121122111121211211222121222221111111111111111111111111111111", "positions_angstrom": [[6.223, 4.49, 6.849], [6.131, 4.162, 9.977], [8.517, 2.679, 11.007], [4.217, 4.037, 13.169], [8.874, 8.092, 13.303], [1.08, 5.895, 11.036], [0.871, 5.116, 9.63], [9.21, 7.558, 11.819], [10.146, 6.214, 11.773], [4.187, 0.811, 6.198], [7.568, 8.087, 6.3], [6.368, 3.982, 8.377], [7.666, 4.291, 6.101], [5.698, 9.108, 12.108], [9.73, 7.758, 7.781], [4.71, 2.728, 12.337], [4.166, 2.169, 8.393], [7.498, 1.738, 13.633], [9.373, 4.705, 8.036], [8.585, 2.386, 12.598], [3.372, 1.758, 12.548], [3.387, 0.27, 11.895], [4.89, 8.663, 6.654], [7.919, 8.856, 15.617], [7.812, 9.08, 14.057], [7.51, 3.905, 10.755], [7.875, 7.26, 10.924], [6.748, 9.953, 11.153], [3.679, 10.112, 8.492], [10.27, 10.38, 7.509], [7.374, 0.005, 9.739], [9.988, 9.17, 8.523], [6.169, 7.696, 7.109], [6.127, 0.39, 8.674], [6.398, 7.181, 10.208], [2.71, 4.561, 13.343], [9.416, 6.224, 5.752], [9.2, 7.764, 6.246], [9.914, 3.186, 10.396], [2.022, 4.97, 11.961], [4.345, 9.774, 12.707], [10.178, 8.754, 11.275], [1.207, 8.813, 10.725], [8.571, 9.499, 9.2], [10.389, 3.931, 9.048], [5.278, 7.91, 11.124], [8.072, 1.403, 10.136], [5.043, 3.248, 10.808], [1.851, 7.332, 10.9], [8.701, 0.525, 17.053], [9.216, 4.729, 6.405], [3.746, 9.859, 6.872], [6.428, 7.874, 8.733], [5.076, 3.48, 6.244], [2.205, 9.547, 6.331], [0.645, 10.102, 6.176], [0.906, 2.618, 6.506], [0.977, 9.071, 9.143], [0.717, 1.18, 5.704], [5.782, 5.709, 10.145], [3.995, 2.358, 6.772], [5.842, 6.102, 6.811], [2.51, 2.918, 6.38], [4.596, 0.791, 9.155], [4.367, 0.678, 10.682], [0.59, 2.769, 8.126], [10.373, 3.712, 5.829], [2.034, 10.031, 11.424], [10.183, 8.895, 5.48], [6.398, 8.581, 13.448], [6.014, 2.014, 12.985], [2.905, 5.94, 14.251], [9.91, 4.276, 23.571], [4.407, 8.717, 18.42], [8.164, 3.677, 19.638], [1.848, 8.567, 14.189], [1.161, 0.141, 23.864], [6.41, 8.05, 24.961], [2.906, 2.803, 24.963], [6.41, 9.523, 23.572], [4.146, 2.901, 21.463], [10.194, 2.382, 21.423], [6.409, 1.551, 23.378], [0.929, 0.443, 21.683], [3.028, 9.561, 20.804], [4.658, 1.506, 25.336], [1.16, 1.511, 25.336], [5.904, 0.312, 17.041], [6.082, 2.376, 21.467], [9.91, 2.805, 24.964], [2.911, 9.526, 23.578], [10.012, 6.388, 20.858], [6.407, 2.802, 24.963], [6.291, 4.056, 20.392], [1.16, 6.759, 25.337], [9.913, 8.054, 24.965], [6.534, 9.798, 20.769], [2.91, 1.554, 23.378], [10.495, 9.69, 18.539], [4.66, 0.139, 23.863], [4.657, 5.388, 23.857], [9.917, 9.762, 20.492], [6.413, 6.8, 23.374], [4.508, 5.576, 21.759], [8.156, 1.507, 25.335], [8.788, 8.766, 17.361], [0.716, 8.188, 21.269], [2.943, 1.079, 21.155], [8.161, 6.756, 25.33], [1.159, 5.393, 23.861], [6.344, 6.104, 21.0], [1.156, 3.953, 25.39], [10.492, 9.106, 16.159], [8.106, 2.756, 21.546], [4.976, 0.41, 21.726], [4.658, 3.948, 25.384], [10.437, 5.47, 17.314], [9.911, 4.21, 20.443], [9.916, 1.556, 23.38], [2.91, 8.052, 24.963], [3.427, 1.493, 19.235], [5.06, 6.466, 16.792], [9.661, 3.936, 15.313], [8.188, -0.26, 21.746], [8.158, 3.949, 25.386], [0.351, 6.224, 18.998], [9.912, 9.526, 23.577], [8.982, 7.994, 20.199], [0.364, 6.411, 15.385], [6.409, 4.273, 23.571], [2.603, 7.828, 21.442], [1.056, 1.663, 18.064], [4.661, 6.754, 25.33], [2.908, 6.803, 23.376], [9.92, 6.805, 23.377], [9.553, 1.346, 19.949], [8.158, 5.388, 23.859], [1.678, 2.842, 21.051], [2.907, 4.276, 23.575], [8.159, 0.138, 23.864], [4.662, 9.196, 25.388], [8.158, 9.198, 25.389], [1.162, 9.202, 25.393], [2.924, 4.455, 20.919], [8.814, 6.704, 17.127], [6.829, 6.266, 17.605], [8.169, 3.522, 16.286], [7.896, 0.178, 13.73], [1.929, 7.176, 15.161], [1.715, 3.543, 14.083], [5.84, 8.024, 20.897], [1.394, 3.954, 16.835], [2.388, 10.123, 16.837], [5.414, 6.145, 19.042], [7.714, 5.668, 19.174], [0.573, 1.372, 15.513], [1.402, 5.631, 21.72], [6.863, 8.014, 17.753], [0.761, 0.079, 16.916], [7.128, 4.959, 16.298], [2.659, 2.623, 18.032], [3.611, 2.424, 16.641], [7.188, 0.88, 17.98], [7.722, 9.85, 19.055], [6.426, 1.28, 19.793], [7.494, 2.398, 15.119], [3.018, 6.733, 19.784], [9.246, 3.944, 17.774], [0.711, 3.111, 15.407], [3.049, 4.209, 18.923], [7.23, 2.763, 17.821], [2.521, 7.246, 16.925], [3.946, 7.118, 18.203], [8.182, 5.728, 21.755]]}, "run_times": ["melt and quench of 2 cells with the learned potential PET-MAD, 64 runs (174 atoms): 2,269 to 6,109 s each on 4 vCPUs (AMD EPYC, Intel Xeon).", "r²SCAN relaxation, 127 runs (174 atoms): 127 to 1,361 s each on 16 vCPUs (AMD EPYC, Intel Xeon).", "HSE06 single point, 4 runs (174 atoms): 421 to 807 s each on 16 vCPUs (AMD EPYC, Intel Xeon)."]}